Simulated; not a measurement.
{"fragment": "Al(N(CH3)2)2Cl", "formula": "AlC4H12N2Cl", "face": "RhAl(110)", "about": "Part of a network of reactions for the thermal atomic layer deposition of RhAl on itself. The slab was cut from the crystal at rev-vdW-DF2's lattice (a = 2.990 Å), and is 6.4 Å thick, with its lowest 50% of atoms held and Al and Rh outermost. In rev-vdW-DF2 it had the lowest surface energy of 8 endings of 5 low-index faces that aren't polar, each in its smallest cell, at chemical potentials midway between those of the film's equilibria with its two neighbouring solids. In rev-vdW-DF2's tests of this slab with Cl, CO and an adatom, a finer k-mesh than the energies' moved an energy of adsorption by up to 0.04 eV (2.3%), a wider cell (where the site was the same) by 0.009 eV (0.5%), and more held layers by 0.06 eV (3.7%), where the percentages are of those energies' mean size.", "method": "Plane-wave PAW DFT. rev-vdW-DF2 made the structures and vibrations, from starts that learned potentials proposed, and r²SCAN+rVV10, optB88-vdW and RPBE are single points on those structures. optB88-vdW is close kin to rev-vdW-DF2, so their agreement shows little, and RPBE has no dispersion, so it binds large fragments too weakly. A star marks what is adsorbed. Each fragment is alone in its cell on a clean face, where a film that grows is crowded and rough. Energies are electronic, with no zero-point energy unless they say so. The slab is Al32Rh32, with its lowest 32 atoms held, in a cell of 1.01 nm² by 25 Å, with a dipole correction. Its k-mesh is 2×2 shifted for structures and 3×3 for energies, which are extrapolated from a Gaussian smearing of 0.2 eV. Each energy had a search for lower electronic states. rev-vdW-DF2's also tested for a magnet, and the other methods have spin only where it found one. Free molecules and solids were relaxed in rev-vdW-DF2 too, in cells and meshes of their own, and each method has one cutoff for them and the slab. Atoms count as bonded within 1.22 times the sum of their covalent radii plus 0.1 Å, and hollows of different stacking aren't told apart. Wavenumbers are with the slab held still, so by the reduced mass the stretch of a bond to one of its atoms is too low, by up to about half where that atom is much the lighter.", "search": "The learned potential PET-MAD relaxed 112 starts, which were made by docking it at random sites. It then tried 96 changes to the lowest. Another learned potential relaxed 144 more starts. DFT relaxed 5 of the proposed structures.", "known_errors": ["Against 9 binding energies of H, O and small molecules on Ru, Rh and Ir, derived from measurements, the mean absolute error was 0.33 eV (29% of the mean size) in rev-vdW-DF2, 0.49 (43%) in r²SCAN+rVV10, 0.33 (29%) in optB88-vdW and 0.29 (25%) in RPBE. In rev-vdW-DF2, all of them were too strong. RPBE's error is mostly that of NH₃ and two alkanes, which it binds too weakly or not at all. In rev-vdW-DF2, 7 differences between them of over 0.2 eV (0.61 on average) were 25% off, and 100% had the right sign. So rev-vdW-DF2 missed our pass mark (0.2 eV and 25%, with differences under 50% off and 85% right in sign). Trends between faces are barely tested. No measured case had a halogen, a precursor or a large ligand, or was on Mo or a compound.", "In all 26 whole reactions that were checked against tabulated enthalpies (of metal halides, carbonyls and RuO₄), all four methods put the way from the gaseous precursor to the film too far uphill, by a mean 1.6 to 1.9 eV a molecule (47% to 57% of the mean size). Their spread doesn't show this error, and how it's shared among the steps is unknown.", "A random 75 early fragments were searched again, about three times as hard and from another seed. In rev-vdW-DF2 that found a state over 0.1 eV lower (3% of a mean formation energy) in 6 of them, by at most 0.8 eV. The larger ones among them had had about 50 to 65 starts on PET-MAD, where later ones have 112."], "first_starts_that_became_something_else_on_PET-MAD": {"Al(N(CH3)2)2* + Cl*": 13}, "adsorption_energy_eV": {"reaction": "Al(N(CH3)2)2Cl(g) → Al(N(CH3)2)2Cl*", "rev-vdW-DF2": -2.75, "r²SCAN+rVV10": -2.94, "optB88-vdW": -2.9, "RPBE": -1.11, "range": "1.83 eV, 75% of their mean size (0.19 eV without RPBE)", "signs": "agree"}, "formation_energy_eV": {"reaction": "Al(solid) + 4 CH4(g) + 2 NH3(g) + HCl(g) → Al(N(CH3)2)2Cl* + 5.5 H2(g)", "rev-vdW-DF2": -0.57, "r²SCAN+rVV10": -0.3, "optB88-vdW": -1.04, "RPBE": 2.09, "range": "3.13 eV, 313% of their mean size (0.74 eV without RPBE)", "signs": "differ, but only by RPBE's"}, "desorption": {"about": "Whole, by detailed balance with an ideal gas, assuming that every collision sticks with no barrier, on 15 sites a nm². It may react sooner. The adsorbate's atoms vibrate harmonically on a rigid slab, with imaginary modes and those under 50 cm⁻¹ raised to that, which understates the entropy of what is loosely bound.", "°C": [200, 300, 400], "rev-vdW-DF2_zero_point_change_on_adsorbing_eV": 0.05, "free_energy_of_adsorption_at_10_Pa_eV": {"rev-vdW-DF2": [-1.19, -0.87, -0.56], "r²SCAN+rVV10": [-1.38, -1.06, -0.75], "optB88-vdW": [-1.34, -1.02, -0.71], "RPBE": [0.46, 0.77, 1.09]}, "log10_rate_constant_per_s": {"rev-vdW-DF2": [-8.8, -3.9, -0.4], "r²SCAN+rVV10": [-10.8, -5.5, -1.9], "optB88-vdW": [-10.4, -5.2, -1.6], "RPBE": [8.7, 10.6, 11.9], "range": [19.5, 16.1, 13.8], "range_without_RPBE": [2.0, 1.6, 1.5]}}, "in_rev-vdW-DF2": {"bonded": "Al to 2 Al and 1 Rh; N to 1 Al (×2)", "bonds_to_the_slab_Å": {"Al1–Rh(s)": [2.45], "Al1–Al(s)": [2.94, 2.94], "N6–Al(s)": [2.05], "N15–Al(s)": [2.05]}, "own_bonds_Å": {"Al1–N6": 1.99, "C2–N6": 1.49, "N6–C7": 1.48, "Al1–N15": 1.99, "C11–N15": 1.48, "N15–C16": 1.49, "Al1–Cl20": 2.17}, "bader_charge_e": -0.31, "bader_charges_e": {"Al1": 2.25, "C2": 0.28, "N6": -1.48, "C7": 0.29, "C11": 0.29, "N15": -1.48, "C16": 0.29, "Cl20": -0.82}, "work_function_eV": {"clean": 5.05, "with_it": 4.62}, "d_band_centre_of_the_bonded_atoms_when_clean_eV": -1.61, "largest_move_of_a_slab_atom_Å": 0.42, "wavenumbers_cm-1": "53 55 72 79 135 148 177 184 198 201 211 227 247 265 273 285 333 353 356 432 435 476 496 507 871 876 1013 1015 1073 1076 1083 1087 1136 1139 1199 1200 1378 1382 1407 1411 1411 1419 1427 1430 1432 1444 1448 1455 2886 2890 2905 2908 2946 2949 2974 2974 2978 2993 2996 2996", "poses_and_their_eV_above_it_on_the_structures_mesh": [["Al to 2 Al and 1 Rh; N to 1 Al (×2)", 0.0], ["Al to 2 Al and 1 Rh; N to 1 Al (×2)", 0.03], ["Al to 1 Al and 2 Rh; N to 1 Rh; N to 1 Al", 0.38], ["Al to 1 Al and 2 Rh; N to 1 Al; Cl to 1 Rh", 0.41]], "structure_Å": "Al1 0.00 0.00 2.20; C2 -2.30 1.51 3.12; H3 -3.38 1.73 3.01; H4 -1.74 2.35 2.69; H5 -2.05 1.45 4.19; N6 -1.96 0.24 2.43; C7 -2.74 -0.84 3.09; H8 -2.44 -0.94 4.15; H9 -2.58 -1.79 2.57; H10 -3.82 -0.61 3.05; C11 0.06 -2.85 3.07; H12 0.60 -3.81 3.03; H13 -0.90 -2.99 2.54; H14 -0.15 -2.61 4.12; N15 0.85 -1.78 2.43; C16 2.16 -1.71 3.13; H17 2.69 -2.68 3.03; H18 2.01 -1.49 4.20; H19 2.79 -0.93 2.71; Cl20 0.88 1.22 3.76; Al(s) -2.31 0.38 0.41; Al(s) 1.12 -2.05 0.41; Rh(s) 0.27 0.38 -0.20"}, "run_times": ["a search for a fragment's poses with the learned potential PET-MAD (84 atoms): 824 s on 16 vCPUs (Intel Xeon).", "relaxations with a learned potential, and not DFT (84 atoms): 17 s on one shared H100.", "rev-vdW-DF2 relaxation of a slab, 6 runs (64 to 84 atoms): 21 to 303 s each on 16 vCPUs (AMD EPYC, Intel Xeon).", "rev-vdW-DF2 single point on a slab, with a search for lower electronic states, 3 runs (64 to 84 atoms): 12 to 240 s each on 16 vCPUs (AMD EPYC).", "r²SCAN+rVV10 single point on a slab, with a search for lower electronic states, 2 runs (64 to 84 atoms): 72 to 197 s each on 16 vCPUs (AMD EPYC, Intel Xeon).", "optB88-vdW single point on a slab, with a search for lower electronic states, 2 runs (64 to 84 atoms): 21 to 51 s each on 16 vCPUs (AMD EPYC, Intel Xeon).", "RPBE single point on a slab, with a search for lower electronic states, 2 runs (64 to 84 atoms): 18 to 31 s each on 16 vCPUs (AMD EPYC).", "rev-vdW-DF2 force constants of an adsorbate by finite differences in the DFT code, 4 runs (84 atoms): 298 to 1,299 s each on 16 vCPUs (AMD EPYC, Intel Xeon)."]}